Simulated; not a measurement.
{"material": "amorphous Ti₀.₈La₀.₂O₁.₉ on GaN", "family": "amorphous insulators on GaN and silicon carbide", "design": {"channel": "GaN", "host": "Ti", "guest": "La", "share": 0.2, "nitrogen": 0}, "what": "one periodic stack of amorphous Ti₀.₈La₀.₂O₁.₉ and GaN(0001), with two interfaces", "formula": "Ga120La8Ti32H18N120O85", "method": "Quenched from the melt with the learned potential PET-MAD, and partly relaxed in r²SCAN with the channel's inner planes held. The barriers use this stack's line-up, HSE06 edges for the channel, and dielectric-dependent PBE0 edges for the vibrating glass. The channel is two mirrored halves, whose backs are capped with hydrogen and face each other across a gap.", "check_against_measurements": {"summary": "Barriers for holes were compared with 18 photoemission values from three groups, mostly of simple oxides on GaN. A change of insulator within one group's values was 0.63 eV off, against 1.03 eV for predicting no change, but among the metal oxides alone it was hardly better than predicting no change. Barriers for electrons failed the same check (1.6 eV off, no better than no change), and oxynitrides, the interface's own dipole and the other properties are unchecked.", "properties": {"barrier for holes": {"bar": "missed, with an error in a change of 0.63 eV, where 0.5 was allowed and predicting no change gives 1.03", "least_change_taken_as_resolved": "0.65 eV"}}, "failed": {"barrier for electrons": "an error in a change of 1.63 eV, against a bar of 0.50 and 1.60 for predicting no change"}}, "known_limit": "Against 12 measured cases on GaN and SiC, ten of this method's conduction edges were within about 0.8 eV, as often high as low. MgO's was about 3 eV too low, and that of an oxide of Al and Ti 1.5 eV too high. So a change in the barrier for electrons between insulators was no better than predicting none.", "caveats": ["By our own rule, a cell is partly crystallised if its cations' strongest Bragg peak is over half a perfect crystal's. Glassy ones have 0.15 to 0.4 of it, and some lie between.", "The hybrid's gaps of these glasses can miss those of real films by about 2 eV either way. Silica's is 9.9 eV against a measured 8.9 (Afanas'ev and Stesmans, 2000), and MgO's barriers on GaN are 2.3 eV for holes and 0.1 for electrons, against a measured 1.2 and 2.8 (Supardan and colleagues, 2019)."], "against_photoemission": "This very pair wasn't compared. In the check's TiO₂ on GaN, the insulator's conduction edge over the channel's valence edge is 0.53 eV above one group's measured value, and the barrier for holes is 0.34 eV above one group's measured value. This design may miss by another amount.", "quench_ps": 13.8, "partly_crystallised": false, "strongest_bragg_peak_of_the_cations": 0.226, "barriers_ev": {"electrons": 1.537, "holes": 0.141}, "r2scan_gap_at_one_k_point_ev": 2.264, "largest_force_left_ev_angstrom": 0.031, "structure_from_learned_potential": {"lattice_angstrom": [[9.567, 5.524, 0.0], [-9.567, 5.524, 0.0], [0.0, 0.0, 47.236]], "sites_fractional": [["Ga", 0.0005, 0.5047, 0.5932], ["Ga", 0.1645, 0.8339, 0.5919], ["Ga", 0.9985, 0.0005, 0.5959], ["Ga", 0.1678, 0.331, 0.5931], ["Ga", 0.3272, 0.6625, 0.5935], ["Ga", 0.3322, 0.1637, 0.5925], ["Ga", 0.4952, 0.5023, 0.5937], ["Ga", 0.6608, 0.8312, 0.5949], ["Ga", 0.4954, 0.9984, 0.5922], ["Ga", 0.6652, 0.3324, 0.5867], ["Ga", 0.8261, 0.6659, 0.5929], ["Ga", 0.8324, 0.1755, 0.5967], ["N", 0.1641, 0.6677, 0.5792], ["N", 0.3319, 1.0, 0.5787], ["N", 0.1647, 0.1637, 0.5799], ["N", 0.3296, 0.4978, 0.5791], ["N", 0.4947, 0.8309, 0.5807], ["N", 0.4982, 0.3342, 0.5805], ["N", 0.6623, 0.6669, 0.5791], ["N", 0.8308, 0.0046, 0.5833], ["N", 0.6643, 0.1648, 0.5794], ["N", 0.8306, 0.5007, 0.5795], ["N", 0.9945, 0.8328, 0.5808], ["N", 0.0009, 0.3356, 0.5814], ["Ga", 0.1669, 0.6669, 0.5385], ["Ga", 0.3332, 0.9999, 0.5381], ["Ga", 0.1657, 0.1659, 0.5389], ["Ga", 0.3328, 0.4998, 0.5385], ["Ga", 0.4994, 0.8322, 0.5392], ["Ga", 0.4982, 0.3338, 0.5382], ["Ga", 0.666, 0.6669, 0.5387], ["Ga", 0.8332, 0.0006, 0.5404], ["Ga", 0.6669, 0.1648, 0.538], ["Ga", 0.8346, 0.5019, 0.5379], ["Ga", 0.9993, 0.834, 0.5392], ["Ga", 0.0001, 0.3333, 0.5395], ["N", 0.0, 0.5, 0.5255], ["N", 0.1667, 0.8333, 0.5255], ["N", 0.0, 0.0, 0.5255], ["N", 0.1667, 0.3333, 0.5255], ["N", 0.3333, 0.6667, 0.5255], ["N", 0.3333, 0.1667, 0.5255], ["N", 0.5, 0.5, 0.5255], ["N", 0.6667, 0.8333, 0.5255], ["N", 0.5, 0.0, 0.5255], ["N", 0.6667, 0.3333, 0.5255], ["N", 0.8333, 0.6667, 0.5255], ["N", 0.8333, 0.1667, 0.5255], ["Ga", 0.0, 0.5, 0.484], ["Ga", 0.1667, 0.8333, 0.484], ["Ga", 0.0, 0.0, 0.484], ["Ga", 0.1667, 0.3333, 0.484], ["Ga", 0.3333, 0.6667, 0.484], ["Ga", 0.3333, 0.1667, 0.484], ["Ga", 0.5, 0.5, 0.484], ["Ga", 0.6667, 0.8333, 0.484], ["Ga", 0.5, 0.0, 0.484], ["Ga", 0.6667, 0.3333, 0.484], ["Ga", 0.8333, 0.6667, 0.484], ["Ga", 0.8333, 0.1667, 0.484], ["N", 0.1667, 0.6667, 0.4705], ["N", 0.3333, 1.0, 0.4705], ["N", 0.1667, 0.1667, 0.4705], ["N", 0.3333, 0.5, 0.4705], ["N", 0.5, 0.8333, 0.4705], ["N", 0.5, 0.3333, 0.4705], ["N", 0.6667, 0.6667, 0.4705], ["N", 0.8333, 1.0, 0.4705], ["N", 0.6667, 0.1667, 0.4705], ["N", 0.8333, 0.5, 0.4705], ["N", 0.0, 0.8333, 0.4705], ["N", 1.0, 0.3333, 0.4705], ["Ga", 0.1667, 0.6667, 0.429], ["Ga", 0.3333, 1.0, 0.429], ["Ga", 0.1667, 0.1667, 0.429], ["Ga", 0.3333, 0.5, 0.429], ["Ga", 0.5, 0.8333, 0.429], ["Ga", 0.5, 0.3333, 0.429], ["Ga", 0.6667, 0.6667, 0.429], ["Ga", 0.8333, 1.0, 0.429], ["Ga", 0.6667, 0.1667, 0.429], ["Ga", 0.8333, 0.5, 0.429], ["Ga", 0.0, 0.8333, 0.429], ["Ga", 1.0, 0.3333, 0.429], ["N", 0.0, 0.5, 0.4155], ["N", 0.1667, 0.8333, 0.4155], ["N", 0.0, 0.0, 0.4155], ["N", 0.1667, 0.3333, 0.4155], ["N", 0.3333, 0.6667, 0.4155], ["N", 0.3333, 0.1667, 0.4155], ["N", 0.5, 0.5, 0.4155], ["N", 0.6667, 0.8333, 0.4155], ["N", 0.5, 0.0, 0.4155], ["N", 0.6667, 0.3333, 0.4155], ["N", 0.8333, 0.6667, 0.4155], ["N", 0.8333, 0.1667, 0.4155], ["Ga", 0.0, 0.5, 0.3741], ["Ga", 0.1667, 0.8333, 0.3741], ["Ga", 0.0, 0.0, 0.3741], ["Ga", 0.1667, 0.3333, 0.3741], ["Ga", 0.3333, 0.6667, 0.3741], ["Ga", 0.3333, 0.1667, 0.3741], ["Ga", 0.5, 0.5, 0.3741], ["Ga", 0.6667, 0.8333, 0.3741], ["Ga", 0.5, 0.0, 0.3741], ["Ga", 0.6667, 0.3333, 0.3741], ["Ga", 0.8333, 0.6667, 0.3741], ["Ga", 0.8333, 0.1667, 0.3741], ["N", 0.1667, 0.6667, 0.3605], ["N", 0.3333, 1.0, 0.3605], ["N", 0.1667, 0.1667, 0.3605], ["N", 0.3333, 0.5, 0.3605], ["N", 0.5, 0.8333, 0.3605], ["N", 0.5, 0.3333, 0.3605], ["N", 0.6667, 0.6667, 0.3605], ["N", 0.8333, 1.0, 0.3605], ["N", 0.6667, 0.1667, 0.3605], ["N", 0.8333, 0.5, 0.3605], ["N", 0.0, 0.8333, 0.3605], ["N", 1.0, 0.3333, 0.3605], ["H", 0.3333, 1.0, 0.3389], ["H", 0.1667, 0.1667, 0.3389], ["H", 0.3333, 0.5, 0.3389], ["H", 0.5, 0.8333, 0.3389], ["H", 0.6667, 0.6667, 0.3389], ["H", 0.6667, 0.1667, 0.3389], ["H", 0.8333, 0.5, 0.3389], ["H", 0.0, 0.8333, 0.3389], ["H", 1.0, 0.3333, 0.3389], ["Ga", 0.0042, 0.4996, 0.0008], ["Ga", 0.1677, 0.8312, 0.9992], ["Ga", 0.0023, 0.0008, 0.9997], ["Ga", 0.1668, 0.333, 0.0018], ["Ga", 0.3366, 0.6645, 0.998], ["Ga", 0.3331, 0.1685, 0.9991], ["Ga", 0.4979, 0.4964, 0.0001], ["Ga", 0.6686, 0.8284, 0.9993], ["Ga", 0.5015, 0.9991, 0.0077], ["Ga", 0.6689, 0.3313, 0.9981], ["Ga", 0.8323, 0.6654, 0.0071], ["Ga", 0.8359, 0.1627, 0.0012], ["N", 0.1707, 0.6676, 0.013], ["N", 0.334, 0.0013, 0.0133], ["N", 0.1678, 0.1656, 0.0145], ["N", 0.3345, 0.5005, 0.0143], ["N", 0.5035, 0.8325, 0.0137], ["N", 0.5034, 0.3308, 0.0127], ["N", 0.6637, 0.6602, 0.0151], ["N", 0.8329, 0.9947, 0.0137], ["N", 0.6692, 0.1663, 0.0141], ["N", 0.8341, 0.4984, 0.0136], ["N", 0.0014, 0.8325, 0.0135], ["N", 0.9999, 0.3315, 0.0148], ["Ga", 0.1679, 0.6669, 0.0545], ["Ga", 0.3319, 0.0007, 0.0555], ["Ga", 0.167, 0.1668, 0.0552], ["Ga", 0.3335, 0.5003, 0.0551], ["Ga", 0.5003, 0.831, 0.0555], ["Ga", 0.5005, 0.333, 0.0543], ["Ga", 0.6647, 0.6656, 0.0561], ["Ga", 0.8333, 0.999, 0.0548], ["Ga", 0.6688, 0.1685, 0.0558], ["Ga", 0.8333, 0.4982, 0.0555], ["Ga", 0.0017, 0.835, 0.0555], ["Ga", 0.0005, 0.3331, 0.0555], ["N", 0.0, 0.5, 0.0685], ["N", 0.1667, 0.8333, 0.0685], ["N", 0.0, 0.0, 0.0685], ["N", 0.1667, 0.3333, 0.0685], ["N", 0.3333, 0.6667, 0.0685], ["N", 0.3333, 0.1667, 0.0685], ["N", 0.5, 0.5, 0.0685], ["N", 0.6667, 0.8333, 0.0685], ["N", 0.5, 0.0, 0.0685], ["N", 0.6667, 0.3333, 0.0685], ["N", 0.8333, 0.6667, 0.0685], ["N", 0.8333, 0.1667, 0.0685], ["Ga", 0.0, 0.5, 0.11], ["Ga", 0.1667, 0.8333, 0.11], ["Ga", 0.0, 0.0, 0.11], ["Ga", 0.1667, 0.3333, 0.11], ["Ga", 0.3333, 0.6667, 0.11], ["Ga", 0.3333, 0.1667, 0.11], ["Ga", 0.5, 0.5, 0.11], ["Ga", 0.6667, 0.8333, 0.11], ["Ga", 0.5, 0.0, 0.11], ["Ga", 0.6667, 0.3333, 0.11], ["Ga", 0.8333, 0.6667, 0.11], ["Ga", 0.8333, 0.1667, 0.11], ["N", 0.1667, 0.6667, 0.1235], ["N", 0.3333, 1.0, 0.1235], ["N", 0.1667, 0.1667, 0.1235], ["N", 0.3333, 0.5, 0.1235], ["N", 0.5, 0.8333, 0.1235], ["N", 0.5, 0.3333, 0.1235], ["N", 0.6667, 0.6667, 0.1235], ["N", 0.8333, 1.0, 0.1235], ["N", 0.6667, 0.1667, 0.1235], ["N", 0.8333, 0.5, 0.1235], ["N", 0.0, 0.8333, 0.1235], ["N", 1.0, 0.3333, 0.1235], ["Ga", 0.1667, 0.6667, 0.1649], ["Ga", 0.3333, 1.0, 0.1649], ["Ga", 0.1667, 0.1667, 0.1649], ["Ga", 0.3333, 0.5, 0.1649], ["Ga", 0.5, 0.8333, 0.1649], ["Ga", 0.5, 0.3333, 0.1649], ["Ga", 0.6667, 0.6667, 0.1649], ["Ga", 0.8333, 1.0, 0.1649], ["Ga", 0.6667, 0.1667, 0.1649], ["Ga", 0.8333, 0.5, 0.1649], ["Ga", 0.0, 0.8333, 0.1649], ["Ga", 1.0, 0.3333, 0.1649], ["N", 0.0, 0.5, 0.1785], ["N", 0.1667, 0.8333, 0.1785], ["N", 0.0, 0.0, 0.1785], ["N", 0.1667, 0.3333, 0.1785], ["N", 0.3333, 0.6667, 0.1785], ["N", 0.3333, 0.1667, 0.1785], ["N", 0.5, 0.5, 0.1785], ["N", 0.6667, 0.8333, 0.1785], ["N", 0.5, 0.0, 0.1785], ["N", 0.6667, 0.3333, 0.1785], ["N", 0.8333, 0.6667, 0.1785], ["N", 0.8333, 0.1667, 0.1785], ["Ga", 0.0, 0.5, 0.2199], ["Ga", 0.1667, 0.8333, 0.2199], ["Ga", 0.0, 0.0, 0.2199], ["Ga", 0.1667, 0.3333, 0.2199], ["Ga", 0.3333, 0.6667, 0.2199], ["Ga", 0.3333, 0.1667, 0.2199], ["Ga", 0.5, 0.5, 0.2199], ["Ga", 0.6667, 0.8333, 0.2199], ["Ga", 0.5, 0.0, 0.2199], ["Ga", 0.6667, 0.3333, 0.2199], ["Ga", 0.8333, 0.6667, 0.2199], ["Ga", 0.8333, 0.1667, 0.2199], ["N", 0.1667, 0.6667, 0.2335], ["N", 0.3333, 1.0, 0.2335], ["N", 0.1667, 0.1667, 0.2335], ["N", 0.3333, 0.5, 0.2335], ["N", 0.5, 0.8333, 0.2335], ["N", 0.5, 0.3333, 0.2335], ["N", 0.6667, 0.6667, 0.2335], ["N", 0.8333, 1.0, 0.2335], ["N", 0.6667, 0.1667, 0.2335], ["N", 0.8333, 0.5, 0.2335], ["N", 0.0, 0.8333, 0.2335], ["N", 1.0, 0.3333, 0.2335], ["H", 0.3333, 1.0, 0.2551], ["H", 0.1667, 0.1667, 0.2551], ["H", 0.3333, 0.5, 0.2551], ["H", 0.5, 0.8333, 0.2551], ["H", 0.6667, 0.6667, 0.2551], ["H", 0.6667, 0.1667, 0.2551], ["H", 0.8333, 0.5, 0.2551], ["H", 0.0, 0.8333, 0.2551], ["H", 1.0, 0.3333, 0.2551], ["O", 0.5376, 0.828, 0.7081], ["O", 0.254, 0.7999, 0.6779], ["O", 0.6164, 0.1377, 0.8173], ["O", 0.2566, 0.6796, 0.7284], ["O", 0.9276, 0.8186, 0.8546], ["Ti", 0.4257, 0.4097, 0.697], ["O", 0.3957, 0.4459, 0.7333], ["O", 0.5966, 0.4991, 0.6791], ["O", 0.9147, 0.3659, 0.8568], ["O", 0.0578, 0.8636, 0.9095], ["O", 0.3354, 0.1543, 0.6318], ["La", 0.3348, 0.7869, 0.924], ["O", 0.0291, 0.0174, 0.6349], ["O", 0.5566, 0.5158, 0.7816], ["Ti", 0.9089, 0.1037, 0.7566], ["O", 0.3374, 0.0056, 0.9203], ["Ti", 0.7014, 0.4204, 0.7014], ["Ti", 0.3748, 0.8386, 0.7096], ["Ti", 0.9561, 0.1082, 0.9374], ["O", 0.3902, 0.5199, 0.8243], ["Ti", 0.2351, 0.4748, 0.6543], ["O", 0.9679, 0.5726, 0.7545], ["O", 0.8565, 0.7716, 0.7718], ["O", 0.1971, 0.0537, 0.8686], ["O", 0.9462, 0.288, 0.7518], ["O", 0.2306, 0.5315, 0.7735], ["O", 0.6817, 0.9503, 0.8407], ["O", 0.1547, 0.3727, 0.8727], ["Ti", 0.2215, 0.4679, 0.8079], ["Ti", 0.0861, 0.8535, 0.8732], ["O", 0.1799, 0.8489, 0.6301], ["O", 0.5076, 0.3316, 0.8216], ["Ti", 0.3098, 0.3333, 0.9428], ["Ti", 0.4972, 0.3742, 0.7561], ["O", 0.8384, 0.98, 0.9166], ["O", 0.184, 0.8562, 0.9612], ["Ti", 0.0096, 0.4073, 0.8905], ["O", 0.1537, 0.5881, 0.8987], ["O", 0.2527, 0.2553, 0.6861], ["La", 0.7324, 0.8307, 0.8773], ["O", 0.439, 0.8411, 0.7974], ["O", 0.7975, 0.6599, 0.6317], ["O", 0.7013, 0.3177, 0.9608], ["Ti", 0.1934, 0.1487, 0.6515], ["Ti", 0.6616, 0.3149, 0.8104], ["O", 0.8571, 0.4186, 0.9102], ["O", 0.5597, 0.5511, 0.8635], ["O", 0.7099, 0.7167, 0.8209], ["O", 0.1475, 0.575, 0.8254], ["O", 0.1846, 0.3118, 0.6325], ["Ti", 0.3805, 0.1839, 0.8504], ["Ti", 0.7151, 0.9021, 0.697], ["La", 0.6885, 0.4528, 0.8869], ["Ti", 0.9016, 0.4047, 0.6587], ["O", 0.1978, 0.0056, 0.6749], ["Ti", 0.2117, 0.6699, 0.8618], ["O", 0.3183, 0.179, 0.96], ["O", 0.654, 0.3378, 0.7718], ["O", 0.9726, 0.276, 0.9177], ["La", 0.228, 0.057, 0.7259], ["O", 0.7725, 0.0431, 0.7854], ["O", 0.0648, 0.4158, 0.6737], ["La", 0.9864, 0.7674, 0.6676], ["O", 0.6733, 0.7767, 0.9635], ["O", 0.7671, 0.3323, 0.7242], ["La", 0.1797, 0.4509, 0.7276], ["O", 0.9958, 0.4832, 0.9626], ["O", 0.0138, 0.6414, 0.8633], ["O", 0.1571, 0.1711, 0.9179], ["La", 0.2308, 0.7665, 0.775], ["Ti", 0.1761, 0.0822, 0.7914], ["Ti", 0.5655, 0.6577, 0.9357], ["O", 0.3224, 0.3056, 0.8608], ["O", 0.8636, 0.3786, 0.8013], ["Ti", 0.3754, 0.4969, 0.8728], ["O", 0.7548, 0.4815, 0.8355], ["Ti", 0.8971, 0.6944, 0.7433], ["O", 0.7338, 0.0413, 0.6737], ["O", 0.9712, 0.5263, 0.6307], ["O", 0.1216, 0.2827, 0.8076], ["Ti", 0.8967, 0.8013, 0.8111], ["O", 0.6876, 0.6367, 0.9139], ["O", 0.2746, 0.6109, 0.6304], ["O", 0.8483, 0.1647, 0.9624], ["O", 0.995, 0.9923, 0.8089], ["O", 0.8088, 0.2316, 0.6324], ["O", 0.0814, 0.1281, 0.7554], ["O", 0.5033, 0.3052, 0.7165], ["O", 0.0139, 0.8186, 0.7172], ["Ti", 0.6335, 0.1133, 0.6599], ["O", 0.263, 0.8459, 0.8675], ["Ti", 0.1945, 0.9938, 0.9365], ["O", 0.4756, 0.4773, 0.9613], ["Ti", 0.8612, 0.3384, 0.9443], ["O", 0.5391, 0.7723, 0.9122], ["O", 0.6359, 0.7956, 0.6326], ["Ti", 0.6458, 0.653, 0.6495], ["O", 0.3712, 0.6596, 0.8668], ["O", 0.3451, 0.2232, 0.7676], ["O", 0.6956, 0.2974, 0.6693], ["O", 0.0184, 0.0127, 0.9615], ["O", 0.4859, 0.5108, 0.6319], ["La", 0.9043, 0.1784, 0.8297], ["Ti", 0.9442, 0.54, 0.8303], ["O", 0.1779, 0.3369, 0.9628], ["Ti", 0.8468, 0.3851, 0.7589], ["O", 0.3522, 0.5292, 0.6843], ["Ti", 0.6072, 0.9682, 0.8084], ["O", 0.3537, 0.9418, 0.7363], ["O", 0.9655, 0.0901, 0.8672], ["O", 0.5254, 0.2297, 0.8727], ["O", 0.3817, 0.4635, 0.9115], ["O", 0.1562, 0.9383, 0.7708], ["O", 0.29, 0.0758, 0.8175], ["O", 0.832, 0.9991, 0.7258], ["O", 0.7338, 0.5593, 0.7286], ["O", 0.3701, 0.6845, 0.9607], ["Ti", 0.5624, 0.5341, 0.8201], ["O", 0.4935, 0.0137, 0.6311], ["Ti", 0.1397, 0.1876, 0.8788], ["Ti", 0.3212, 0.955, 0.656], ["O", 0.4762, 0.035, 0.6831], ["O", 0.8837, 0.5324, 0.6829], ["O", 0.9939, 0.6982, 0.809], ["O", 0.7613, 0.7804, 0.6803]]}, "structure_after_r2scan": {"lattice_angstrom": [[9.567, 5.524, 0.0], [-9.567, 5.524, 0.0], [0.0, 0.0, 47.236]], "sites_fractional": [["Ga", 0.0015, 0.5047, 0.5937], ["Ga", 0.1665, 0.8345, 0.5922], ["Ga", 0.0003, 0.001, 0.5961], ["Ga", 0.1697, 0.3316, 0.5936], ["Ga", 0.3272, 0.6614, 0.5939], ["Ga", 0.3336, 0.1647, 0.5928], ["Ga", 0.4987, 0.5042, 0.5939], ["Ga", 0.6627, 0.8319, 0.595], ["Ga", 0.4969, 0.9982, 0.5926], ["Ga", 0.6664, 0.3328, 0.5876], ["Ga", 0.8286, 0.6676, 0.5934], ["Ga", 0.8334, 0.1745, 0.5968], ["N", 0.1648, 0.6676, 0.5793], ["N", 0.3339, 0.001, 0.5788], ["N", 0.1663, 0.1645, 0.58], ["N", 0.3316, 0.4982, 0.5794], ["N", 0.4953, 0.8301, 0.5808], ["N", 0.4997, 0.335, 0.5805], ["N", 0.6653, 0.6687, 0.5791], ["N", 0.8327, 0.0048, 0.583], ["N", 0.6656, 0.1655, 0.5796], ["N", 0.8318, 0.5015, 0.5798], ["N", 0.997, 0.834, 0.5807], ["N", 0.002, 0.3359, 0.5816], ["Ga", 0.1669, 0.6669, 0.5387], ["Ga", 0.3335, 0.0001, 0.5384], ["Ga", 0.1659, 0.166, 0.5391], ["Ga", 0.3329, 0.4998, 0.5389], ["Ga", 0.4993, 0.832, 0.5394], ["Ga", 0.4985, 0.3339, 0.5386], ["Ga", 0.6664, 0.6672, 0.5389], ["Ga", 0.8335, 0.0007, 0.5406], ["Ga", 0.6669, 0.165, 0.5383], ["Ga", 0.8347, 0.502, 0.5383], ["Ga", 0.9996, 0.8341, 0.5394], ["Ga", 0.0004, 0.3334, 0.5398], ["N", 0.0, 0.5, 0.5255], ["N", 0.1667, 0.8333, 0.5255], ["N", 0.0, 0.0, 0.5255], ["N", 0.1667, 0.3333, 0.5255], ["N", 0.3333, 0.6667, 0.5255], ["N", 0.3333, 0.1667, 0.5255], ["N", 0.5, 0.5, 0.5255], ["N", 0.6667, 0.8333, 0.5255], ["N", 0.5, 0.0, 0.5255], ["N", 0.6667, 0.3333, 0.5255], ["N", 0.8333, 0.6667, 0.5255], ["N", 0.8333, 0.1667, 0.5255], ["Ga", 0.0, 0.5, 0.484], ["Ga", 0.1667, 0.8333, 0.484], ["Ga", 0.0, 0.0, 0.484], ["Ga", 0.1667, 0.3333, 0.484], ["Ga", 0.3333, 0.6667, 0.484], ["Ga", 0.3333, 0.1667, 0.484], ["Ga", 0.5, 0.5, 0.484], ["Ga", 0.6667, 0.8333, 0.484], ["Ga", 0.5, 0.0, 0.484], ["Ga", 0.6667, 0.3333, 0.484], ["Ga", 0.8333, 0.6667, 0.484], ["Ga", 0.8333, 0.1667, 0.484], ["N", 0.1667, 0.6667, 0.4705], ["N", 0.3333, 1.0, 0.4705], ["N", 0.1667, 0.1667, 0.4705], ["N", 0.3333, 0.5, 0.4705], ["N", 0.5, 0.8333, 0.4705], ["N", 0.5, 0.3333, 0.4705], ["N", 0.6667, 0.6667, 0.4705], ["N", 0.8333, 1.0, 0.4705], ["N", 0.6667, 0.1667, 0.4705], ["N", 0.8333, 0.5, 0.4705], ["N", 0.0, 0.8333, 0.4705], ["N", 1.0, 0.3333, 0.4705], ["Ga", 0.1667, 0.6667, 0.429], ["Ga", 0.3333, 1.0, 0.429], ["Ga", 0.1667, 0.1667, 0.429], ["Ga", 0.3333, 0.5, 0.429], ["Ga", 0.5, 0.8333, 0.429], ["Ga", 0.5, 0.3333, 0.429], ["Ga", 0.6667, 0.6667, 0.429], ["Ga", 0.8333, 1.0, 0.429], ["Ga", 0.6667, 0.1667, 0.429], ["Ga", 0.8333, 0.5, 0.429], ["Ga", 0.0, 0.8333, 0.429], ["Ga", 1.0, 0.3333, 0.429], ["N", 0.0, 0.5, 0.4155], ["N", 0.1667, 0.8333, 0.4155], ["N", 0.0, 0.0, 0.4155], ["N", 0.1667, 0.3333, 0.4155], ["N", 0.3333, 0.6667, 0.4155], ["N", 0.3333, 0.1667, 0.4155], ["N", 0.5, 0.5, 0.4155], ["N", 0.6667, 0.8333, 0.4155], ["N", 0.5, 0.0, 0.4155], ["N", 0.6667, 0.3333, 0.4155], ["N", 0.8333, 0.6667, 0.4155], ["N", 0.8333, 0.1667, 0.4155], ["Ga", 0.0, 0.5, 0.3741], ["Ga", 0.1667, 0.8333, 0.3741], ["Ga", 0.0, 0.0, 0.3741], ["Ga", 0.1667, 0.3333, 0.3741], ["Ga", 0.3333, 0.6667, 0.3741], ["Ga", 0.3333, 0.1667, 0.3741], ["Ga", 0.5, 0.5, 0.3741], ["Ga", 0.6667, 0.8333, 0.3741], ["Ga", 0.5, 0.0, 0.3741], ["Ga", 0.6667, 0.3333, 0.3741], ["Ga", 0.8333, 0.6667, 0.3741], ["Ga", 0.8333, 0.1667, 0.3741], ["N", 0.1667, 0.6667, 0.3605], ["N", 0.3333, 1.0, 0.3605], ["N", 0.1667, 0.1667, 0.3605], ["N", 0.3333, 0.5, 0.3605], ["N", 0.5, 0.8333, 0.3605], ["N", 0.5, 0.3333, 0.3605], ["N", 0.6667, 0.6667, 0.3605], ["N", 0.8333, 1.0, 0.3605], ["N", 0.6667, 0.1667, 0.3605], ["N", 0.8333, 0.5, 0.3605], ["N", 0.0, 0.8333, 0.3605], ["N", 1.0, 0.3333, 0.3605], ["H", 0.3333, 1.0, 0.3389], ["H", 0.1667, 0.1667, 0.3389], ["H", 0.3333, 0.5, 0.3389], ["H", 0.5, 0.8333, 0.3389], ["H", 0.6667, 0.6667, 0.3389], ["H", 0.6667, 0.1667, 0.3389], ["H", 0.8333, 0.5, 0.3389], ["H", 0.0, 0.8333, 0.3389], ["H", 1.0, 0.3333, 0.3389], ["Ga", 0.0036, 0.5007, 0.0012], ["Ga", 0.1663, 0.8325, 0.9985], ["Ga", 0.0022, 0.0028, 0.9988], ["Ga", 0.1677, 0.3355, 0.0015], ["Ga", 0.3357, 0.6684, 0.9977], ["Ga", 0.3328, 0.1705, 0.9981], ["Ga", 0.4986, 0.4988, 0.9996], ["Ga", 0.6687, 0.8292, 0.9987], ["Ga", 0.5014, 0.9993, 0.0067], ["Ga", 0.6681, 0.3317, 0.9986], ["Ga", 0.8327, 0.667, 0.0062], ["Ga", 0.836, 0.1643, 0.001], ["N", 0.1697, 0.6699, 0.0132], ["N", 0.3341, 0.0027, 0.0127], ["N", 0.1684, 0.1677, 0.0141], ["N", 0.3354, 0.504, 0.0139], ["N", 0.5044, 0.8337, 0.0138], ["N", 0.5022, 0.3322, 0.0127], ["N", 0.6643, 0.6616, 0.0148], ["N", 0.8332, 0.996, 0.0135], ["N", 0.6691, 0.1664, 0.0142], ["N", 0.8336, 0.4998, 0.0139], ["N", 0.0007, 0.8347, 0.0134], ["N", 0.0006, 0.3327, 0.0149], ["Ga", 0.1679, 0.6674, 0.0543], ["Ga", 0.3319, 0.001, 0.0549], ["Ga", 0.167, 0.167, 0.0548], ["Ga", 0.3335, 0.5008, 0.0546], ["Ga", 0.5005, 0.8314, 0.0552], ["Ga", 0.5001, 0.3331, 0.0541], ["Ga", 0.6648, 0.6657, 0.0557], ["Ga", 0.8334, 0.9991, 0.0544], ["Ga", 0.6685, 0.1681, 0.0556], ["Ga", 0.8332, 0.4988, 0.0554], ["Ga", 0.0014, 0.8353, 0.0551], ["Ga", 0.0007, 0.3331, 0.0554], ["N", 0.0, 0.5, 0.0685], ["N", 0.1667, 0.8333, 0.0685], ["N", 0.0, 0.0, 0.0685], ["N", 0.1667, 0.3333, 0.0685], ["N", 0.3333, 0.6667, 0.0685], ["N", 0.3333, 0.1667, 0.0685], ["N", 0.5, 0.5, 0.0685], ["N", 0.6667, 0.8333, 0.0685], ["N", 0.5, 0.0, 0.0685], ["N", 0.6667, 0.3333, 0.0685], ["N", 0.8333, 0.6667, 0.0685], ["N", 0.8333, 0.1667, 0.0685], ["Ga", 0.0, 0.5, 0.11], ["Ga", 0.1667, 0.8333, 0.11], ["Ga", 0.0, 0.0, 0.11], ["Ga", 0.1667, 0.3333, 0.11], ["Ga", 0.3333, 0.6667, 0.11], ["Ga", 0.3333, 0.1667, 0.11], ["Ga", 0.5, 0.5, 0.11], ["Ga", 0.6667, 0.8333, 0.11], ["Ga", 0.5, 0.0, 0.11], ["Ga", 0.6667, 0.3333, 0.11], ["Ga", 0.8333, 0.6667, 0.11], ["Ga", 0.8333, 0.1667, 0.11], ["N", 0.1667, 0.6667, 0.1235], ["N", 0.3333, 1.0, 0.1235], ["N", 0.1667, 0.1667, 0.1235], ["N", 0.3333, 0.5, 0.1235], ["N", 0.5, 0.8333, 0.1235], ["N", 0.5, 0.3333, 0.1235], ["N", 0.6667, 0.6667, 0.1235], ["N", 0.8333, 1.0, 0.1235], ["N", 0.6667, 0.1667, 0.1235], ["N", 0.8333, 0.5, 0.1235], ["N", 0.0, 0.8333, 0.1235], ["N", 1.0, 0.3333, 0.1235], ["Ga", 0.1667, 0.6667, 0.1649], ["Ga", 0.3333, 1.0, 0.1649], ["Ga", 0.1667, 0.1667, 0.1649], ["Ga", 0.3333, 0.5, 0.1649], ["Ga", 0.5, 0.8333, 0.1649], ["Ga", 0.5, 0.3333, 0.1649], ["Ga", 0.6667, 0.6667, 0.1649], ["Ga", 0.8333, 1.0, 0.1649], ["Ga", 0.6667, 0.1667, 0.1649], ["Ga", 0.8333, 0.5, 0.1649], ["Ga", 0.0, 0.8333, 0.1649], ["Ga", 1.0, 0.3333, 0.1649], ["N", 0.0, 0.5, 0.1785], ["N", 0.1667, 0.8333, 0.1785], ["N", 0.0, 0.0, 0.1785], ["N", 0.1667, 0.3333, 0.1785], ["N", 0.3333, 0.6667, 0.1785], ["N", 0.3333, 0.1667, 0.1785], ["N", 0.5, 0.5, 0.1785], ["N", 0.6667, 0.8333, 0.1785], ["N", 0.5, 0.0, 0.1785], ["N", 0.6667, 0.3333, 0.1785], ["N", 0.8333, 0.6667, 0.1785], ["N", 0.8333, 0.1667, 0.1785], ["Ga", 0.0, 0.5, 0.2199], ["Ga", 0.1667, 0.8333, 0.2199], ["Ga", 0.0, 0.0, 0.2199], ["Ga", 0.1667, 0.3333, 0.2199], ["Ga", 0.3333, 0.6667, 0.2199], ["Ga", 0.3333, 0.1667, 0.2199], ["Ga", 0.5, 0.5, 0.2199], ["Ga", 0.6667, 0.8333, 0.2199], ["Ga", 0.5, 0.0, 0.2199], ["Ga", 0.6667, 0.3333, 0.2199], ["Ga", 0.8333, 0.6667, 0.2199], ["Ga", 0.8333, 0.1667, 0.2199], ["N", 0.1667, 0.6667, 0.2335], ["N", 0.3333, 1.0, 0.2335], ["N", 0.1667, 0.1667, 0.2335], ["N", 0.3333, 0.5, 0.2335], ["N", 0.5, 0.8333, 0.2335], ["N", 0.5, 0.3333, 0.2335], ["N", 0.6667, 0.6667, 0.2335], ["N", 0.8333, 1.0, 0.2335], ["N", 0.6667, 0.1667, 0.2335], ["N", 0.8333, 0.5, 0.2335], ["N", 0.0, 0.8333, 0.2335], ["N", 1.0, 0.3333, 0.2335], ["H", 0.3333, 1.0, 0.2551], ["H", 0.1667, 0.1667, 0.2551], ["H", 0.3333, 0.5, 0.2551], ["H", 0.5, 0.8333, 0.2551], ["H", 0.6667, 0.6667, 0.2551], ["H", 0.6667, 0.1667, 0.2551], ["H", 0.8333, 0.5, 0.2551], ["H", 0.0, 0.8333, 0.2551], ["H", 1.0, 0.3333, 0.2551], ["O", 0.5404, 0.8216, 0.7089], ["O", 0.255, 0.795, 0.6774], ["O", 0.615, 0.1587, 0.8201], ["O", 0.2526, 0.6683, 0.7273], ["O", 0.9572, 0.867, 0.8475], ["Ti", 0.4306, 0.4172, 0.6949], ["O", 0.4146, 0.4626, 0.7314], ["O", 0.6033, 0.5016, 0.6788], ["O", 0.9085, 0.3927, 0.8586], ["O", 0.0551, 0.8838, 0.9065], ["O", 0.3397, 0.1582, 0.6318], ["La", 0.3537, 0.7997, 0.9207], ["O", 0.0327, 0.0183, 0.6347], ["O", 0.5701, 0.5321, 0.7815], ["Ti", 0.9225, 0.1002, 0.7616], ["O", 0.3352, 0.0057, 0.9207], ["Ti", 0.6927, 0.4042, 0.7012], ["Ti", 0.3725, 0.8248, 0.7092], ["Ti", 0.9606, 0.1226, 0.9367], ["O", 0.4053, 0.5444, 0.8246], ["Ti", 0.2255, 0.4711, 0.655], ["O", 0.9649, 0.5659, 0.7538], ["O", 0.8596, 0.769, 0.7692], ["O", 0.2116, 0.0854, 0.87], ["O", 0.9482, 0.2869, 0.7554], ["O", 0.24, 0.5431, 0.7743], ["O", 0.6849, 0.9723, 0.8418], ["O", 0.1563, 0.3964, 0.8738], ["Ti", 0.2317, 0.4889, 0.8095], ["Ti", 0.1006, 0.8864, 0.8704], ["O", 0.1842, 0.8488, 0.6301], ["O", 0.5119, 0.353, 0.8224], ["Ti", 0.3118, 0.3416, 0.9421], ["Ti", 0.5185, 0.4, 0.7544], ["O", 0.8429, 0.9962, 0.9154], ["O", 0.1656, 0.861, 0.9611], ["Ti", 0.0107, 0.4257, 0.8912], ["O", 0.1457, 0.6107, 0.8982], ["O", 0.2539, 0.2569, 0.6859], ["La", 0.7504, 0.8559, 0.875], ["O", 0.435, 0.8594, 0.7983], ["O", 0.807, 0.6703, 0.6321], ["O", 0.6968, 0.3139, 0.9616], ["Ti", 0.1957, 0.1469, 0.652], ["Ti", 0.6623, 0.3323, 0.8096], ["O", 0.8585, 0.4332, 0.912], ["O", 0.5755, 0.5833, 0.8633], ["O", 0.7234, 0.7467, 0.8187], ["O", 0.147, 0.5919, 0.8247], ["O", 0.1875, 0.3134, 0.6327], ["Ti", 0.387, 0.2116, 0.8504], ["Ti", 0.7218, 0.9031, 0.7011], ["La", 0.7099, 0.4708, 0.884], ["Ti", 0.8978, 0.3991, 0.6594], ["O", 0.204, 0.006, 0.6749], ["Ti", 0.2055, 0.6883, 0.8609], ["O", 0.3179, 0.1862, 0.9593], ["O", 0.6527, 0.3365, 0.7712], ["O", 0.9711, 0.2884, 0.918], ["La", 0.2567, 0.0757, 0.7247], ["O", 0.7632, 0.067, 0.787], ["O", 0.0579, 0.4089, 0.675], ["La", 0.9965, 0.7626, 0.6678], ["O", 0.6727, 0.7787, 0.963], ["O", 0.7647, 0.3223, 0.724], ["La", 0.1789, 0.432, 0.731], ["O", 0.9936, 0.4855, 0.9634], ["O", 0.0143, 0.6698, 0.8608], ["O", 0.1579, 0.1894, 0.9176], ["La", 0.2306, 0.7717, 0.7732], ["Ti", 0.1914, 0.1163, 0.7876], ["Ti", 0.578, 0.6586, 0.9338], ["O", 0.3289, 0.3347, 0.861], ["O", 0.8642, 0.3947, 0.8021], ["Ti", 0.3915, 0.5245, 0.8729], ["O", 0.7578, 0.5152, 0.8317], ["Ti", 0.8897, 0.6804, 0.7414], ["O", 0.7443, 0.0457, 0.6781], ["O", 0.9711, 0.5209, 0.6312], ["O", 0.1269, 0.3048, 0.8093], ["Ti", 0.9044, 0.8299, 0.8067], ["O", 0.705, 0.6424, 0.9142], ["O", 0.2709, 0.6069, 0.6304], ["O", 0.8497, 0.17, 0.9625], ["O", 0.9794, 0.0214, 0.7957], ["O", 0.8094, 0.2226, 0.633], ["O", 0.1072, 0.1716, 0.7507], ["O", 0.4978, 0.2981, 0.7143], ["O", 0.0125, 0.8046, 0.7167], ["Ti", 0.6397, 0.1049, 0.6605], ["O", 0.2674, 0.8683, 0.8655], ["Ti", 0.1888, 0.996, 0.9356], ["O", 0.4788, 0.4833, 0.961], ["Ti", 0.8591, 0.3433, 0.9448], ["O", 0.552, 0.773, 0.9099], ["O", 0.6457, 0.8062, 0.633], ["Ti", 0.6552, 0.6636, 0.6502], ["O", 0.3634, 0.6749, 0.8679], ["O", 0.3629, 0.2472, 0.7666], ["O", 0.6921, 0.2881, 0.6689], ["O", 0.0195, 0.0239, 0.9609], ["O", 0.5013, 0.5193, 0.6317], ["La", 0.9002, 0.2072, 0.8296], ["Ti", 0.9482, 0.5679, 0.8271], ["O", 0.1819, 0.3473, 0.9627], ["Ti", 0.8453, 0.3782, 0.7588], ["O", 0.3519, 0.5295, 0.683], ["Ti", 0.6039, 0.9879, 0.8097], ["O", 0.3553, 0.9341, 0.7352], ["O", 0.9741, 0.1141, 0.8648], ["O", 0.5283, 0.2517, 0.8735], ["O", 0.3923, 0.4797, 0.9117], ["O", 0.1731, 0.9674, 0.7695], ["O", 0.278, 0.1051, 0.818], ["O", 0.8324, 0.9877, 0.7324], ["O", 0.7159, 0.5382, 0.7304], ["O", 0.3632, 0.7064, 0.9608], ["Ti", 0.5787, 0.5587, 0.8198], ["O", 0.4977, 0.0092, 0.6313], ["Ti", 0.1446, 0.215, 0.8784], ["Ti", 0.3276, 0.9537, 0.6563], ["O", 0.4792, 0.0293, 0.6829], ["O", 0.8769, 0.5244, 0.6831], ["O", 0.004, 0.722, 0.8059], ["O", 0.7633, 0.7836, 0.6821]]}, "definitions": "The barrier for holes is the channel's valence edge less the insulator's, and that for electrons is the insulator's conduction edge less the channel's. By our own rule, the glass's valence edge passes over one filled level for every 20 anions, which in oxides usually puts it 0.2 to 0.7 eV under the highest, and with nitrogen can put it further. Its conduction edge passes over up to as many empty levels that are spread over fewer than ten atoms.", "run_times": ["r²SCAN and HSE06 on the channel's crystal (4 atoms): 11 s on 16 vCPUs (Intel Xeon).", "melt, quench and vibrations of the glass with PET-MAD, 6 runs (116 atoms): 938 to 2,749 s each on 4 vCPUs (AMD EPYC, Intel Xeon).", "r²SCAN relaxation of the glass in the DFT code, 6 runs (116 atoms): 180 to 1,814 s each on 16 vCPUs (AMD EPYC, Intel Xeon).", "levels of the glass in the DFT code, once with HSE06 and twice with dielectric-dependent PBE0, 6 runs (116 atoms): 400 to 1,444 s each on 16 vCPUs (AMD EPYC, Intel Xeon).", "melt and quench of the insulator on the channel with PET-MAD, 10 runs (293 atoms): 932 to 1,775 s each on 16 vCPUs (AMD EPYC).", "r²SCAN relaxation of the stack in the DFT code, 10 runs (383 atoms): 616 to 1,020 s each on 16 vCPUs (AMD EPYC, Intel Xeon)."]}